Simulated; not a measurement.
{"formula": "Bi2Sb2Te3Se3", "space_group": "R3m", "property": "Raman spectrum", "method": {"name": "harmonic modes at Γ, from force constants by displacements in r²SCAN+rVV10, and Born charges and Raman tensors by perturbation theory in r²SCAN, with Placzek's formula for a powder's areas at 532 nm and 300 K, off resonance", "program": "The DFT code, with our own scripts for the modes, their symmetries and their areas", "known_error": "In our tests on 40 insulators, half of 110 measured Raman lines were met within 1.4%, and nine in ten within 7%."}, "notes": ["Strongest means of largest area. Widths aren't calculated, and a narrow line may stand taller.", "Only a few kinds of bond are examined in naming a mode's motion, so it may also stretch others.", "Polar modes are given at their transverse frequencies, with only the Raman area that is scattered within about 15 cm⁻¹ of those. Their longitudinal and oblique waves scatter at other frequencies, and are left out of the lines, the total and the shares.", "The vibrations are calculated without spin–orbit coupling, which can shift them with such heavy atoms.", "Stability away from Γ wasn't calculated.", "The remaining notes are on the crystal's structure and ground state.", "The ground state's two gaps alone don't show whether spin–orbit coupling has inverted the bands.", "Without spin–orbit coupling, the gap in r²SCAN+rVV10 of a compound of Pb, Bi or Po can be far wider than the real one, as it is in PbTe and Bi₂Te₃.", "With spin–orbit coupling a gap in r²SCAN+rVV10 is usually too narrow, unless the bands are inverted, so it needn't be nearer the real one than the gap without."], "caution": "Some of these results are doubtful; see the notes after them.", "structure": {"cell": {"a": 4.212, "c": 60.521}, "sites": [["Bi", "3a", 0, 0, 0], ["Bi", "3a", 0, 0, 0.4959], ["Sb", "3a", 0, 0, 0.1018], ["Sb", "3a", 0, 0, 0.6058], ["Te", "3a", 0, 0, 0.1924], ["Te", "3a", 0, 0, 0.4069], ["Te", "3a", 0, 0, 0.9106], ["Se", "3a", 0, 0, 0.3023], ["Se", "3a", 0, 0, 0.6919], ["Se", "3a", 0, 0, 0.7984]], "relaxed_in": "r²SCAN+rVV10", "starting_structure": "a calculated one from the Materials Project"}, "values": {"lines_allowed_by_symmetry": 18, "strongest_line_cm-1": null, "strongest_line_percent_of_area": null, "strongest_line_efficiency_1e-9_per_cm_per_sr": null, "total_efficiency_1e-9_per_cm_per_sr": null, "lines": [{"frequency_cm-1": 15, "symmetry": "E", "area_percent_of_strongest": null, "kinetic_energy_and_motion": "Bi 38%, Te 25%, Sb 23%"}, {"frequency_cm-1": 26, "symmetry": "A1", "area_percent_of_strongest": null, "kinetic_energy_and_motion": "Bi 34%, Te 27%, Se 19%"}, {"frequency_cm-1": 39, "symmetry": "E", "area_percent_of_strongest": null, "kinetic_energy_and_motion": "Bi 33%, Sb 33%, Te 32%"}, {"frequency_cm-1": 41, "symmetry": "E", "area_percent_of_strongest": null, "kinetic_energy_and_motion": "Bi 38%, Sb 31%, Te 26%"}, {"frequency_cm-1": 62, "symmetry": "A1", "area_percent_of_strongest": null, "kinetic_energy_and_motion": "Te 51%, Bi 24%, Sb 22%"}, {"frequency_cm-1": 70, "symmetry": "A1", "area_percent_of_strongest": null, "kinetic_energy_and_motion": "Te 40%, Bi 28%, Sb 21%"}, {"frequency_cm-1": 73, "symmetry": "E", "area_percent_of_strongest": null, "kinetic_energy_and_motion": "Se 45%, Sb 26%, Bi 18%; stretches Bi–Se"}, {"frequency_cm-1": 88, "symmetry": "E", "area_percent_of_strongest": null, "kinetic_energy_and_motion": "Se 41%, Te 22%, Sb 19%; stretches Bi–Se"}, {"frequency_cm-1": 113, "symmetry": "E", "area_percent_of_strongest": null, "kinetic_energy_and_motion": "Te 61%, Sb 16%"}, {"frequency_cm-1": 120, "symmetry": "E", "area_percent_of_strongest": null, "kinetic_energy_and_motion": "Te 51%, Sb 22%, Se 22%; stretches Sb–Te"}, {"frequency_cm-1": 123, "symmetry": "E", "area_percent_of_strongest": null, "kinetic_energy_and_motion": "Se 49%, Te 41%"}, {"frequency_cm-1": 133, "symmetry": "E", "area_percent_of_strongest": null, "kinetic_energy_and_motion": "Se 93%; stretches Bi–Se"}, {"frequency_cm-1": 138, "symmetry": "A1", "area_percent_of_strongest": null, "kinetic_energy_and_motion": "Se 79%, Te 19%; stretches Bi–Se"}, {"frequency_cm-1": 144, "symmetry": "A1", "area_percent_of_strongest": null, "kinetic_energy_and_motion": "Se 61%, Te 30%; stretches Bi–Se"}, {"frequency_cm-1": 156, "symmetry": "A1", "area_percent_of_strongest": null, "kinetic_energy_and_motion": "Se 33%, Bi 32%, Te 31%; stretches Bi–Se"}, {"frequency_cm-1": 168, "symmetry": "A1", "area_percent_of_strongest": null, "kinetic_energy_and_motion": "Se 53%, Bi 34%; stretches Bi–Se"}, {"frequency_cm-1": 181, "symmetry": "A1", "area_percent_of_strongest": null, "kinetic_energy_and_motion": "Sb 52%, Te 33%; stretches Sb–Te"}, {"frequency_cm-1": 185, "symmetry": "A1", "area_percent_of_strongest": null, "kinetic_energy_and_motion": "Sb 58%, Te 29%; stretches Sb–Te"}], "optical_modes_by_where_symmetry_allows_them": {"Raman and infrared": "9A1 + 9E"}, "mean_electronic_permittivity": 22.66}, "ground_state": {"method": "r²SCAN+rVV10", "program": "dft", "energy_above_hull_meV_per_atom": 2, "magnetic_order": "none"}, "notes_on_the_results": {"notes": ["In r²SCAN+rVV10 the least direct gap is only 0.40 eV, under our limit of 0.7 eV, below which a response of third order depends strongly on the gap, and may not be converged. So the lines' areas are unsettled, and nothing that rests on them counts as a value.", "Its lines under 50 cm⁻¹ aren't counted among the strongest, in the shares or in the efficiencies. They lie close to the laser's own line, and their areas go nearly as the inverse square of an unsure frequency. As calculated, and in percent of the strongest line above 50 cm⁻¹, those areas are under 1 at 15, 1 at 26, 3 at 39 and 27 at 41 cm⁻¹.", "By the unsettled areas, the line of largest area above 50 cm⁻¹, at 120 cm⁻¹ and of symmetry E, has an efficiency of 242970 × 10⁻⁹ per cm and steradian, and 31% of the area of all the transverse lines above 50 cm⁻¹. Together, they have 772971 × 10⁻⁹ per cm and steradian.", "For the three strongest lines above 50 cm⁻¹ by the unsettled areas, the sites with at least 15% of the kinetic energy are: Te3 (49%) and Sb2 (22%) in the E line at 120 cm⁻¹; Te3 (25%) and Bi1 (22%) in the A1 line at 70 cm⁻¹; Te1 (46%) in the E line at 113 cm⁻¹. An element's sites are numbered in the structure's order.", "With a least direct gap of only 0.40 eV in r²SCAN+rVV10, the Raman strengths are rough, and in our test a gap of 1.2 eV gave ZnO the wrong strongest line. They grow fast as a gap narrows, so any error in the gap shows in them, and a laser of 2.33 eV that is near the real gap, or above it, gives other strengths, by resonance.", "The lowest frequency is too near zero to tell whether the crystal would distort, since for such a vibration a real one under 20 cm⁻¹ can't be told from an imaginary one."]}, "run_times": {"this_property": ["r²SCAN+rVV10 finite-difference Γ-point phonons with their ground state (10 atoms, 169 k-points): 3.9 min on 16 vCPUs (Intel Xeon).", "r²SCAN DFPT permittivity and Born charges with their ground state (10 atoms, 169 k-points, further k-points of its own for the field's response): 7.4 min on 4 vCPUs (Intel Xeon 6975P-C).", "r²SCAN DFPT Raman tensors and χ⁽²⁾ with their ground state (10 atoms, 49 k-points, 1,323-point k-mesh for the density and further k-points of its own for the field's response): 2.5 h on 16 vCPUs (Intel Xeon).", "Together these used 41 vCPU-hours."]}}